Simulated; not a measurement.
{"step": "MoO2Br2* → MoOBr2* + O*", "covered_by": "Si*, 21 in the cell, or 16.9 a nm²", "face": "tetragonal MoSi₂(112)", "about": "Part of a network of reactions for the thermal atomic layer deposition of MoSi2 on itself. The slab was cut from the crystal at rev-vdW-DF2's lattice (a = 3.215, c = 7.867 Å), and is 8.3 Å thick, with its lowest 57% of atoms held and Si outermost. In rev-vdW-DF2 it had the lowest surface energy of 19 endings of 9 low-index faces that aren't polar, each in its smallest cell, at chemical potentials midway between those of the film's equilibria with its two neighbouring solids. In rev-vdW-DF2's tests of this slab with Cl, CO and an adatom, a finer k-mesh than the energies' moved an energy of adsorption by up to 0.02 eV (1.8%), a wider cell (where the site was the same) by 0.03 eV (2.3%), and more held layers by 0.09 eV (7.4%), where the percentages are of those energies' mean size. Its outer atoms shift off their symmetric places, in patterns that lie within 0.02 eV a cell of one another. The film is taken to be this form of the crystal, though it may grow in another, or be amorphous.", "method": "Plane-wave PAW DFT in our DFT code. rev-vdW-DF2 made the structures and vibrations, from starts that learned potentials proposed, and r²SCAN+rVV10, optB88-vdW and RPBE are single points on those structures. optB88-vdW is close kin to rev-vdW-DF2, so their agreement shows little. RPBE has no dispersion, so it binds large fragments too weakly, to the slab and to each other. A star marks what is adsorbed. Energies are electronic, with no zero-point energy unless they say so. PET-MAD ran with D3 dispersion. The slab is Mo24Si60, with its lowest 48 atoms held, in a cell of 1.24 nm² by 27.5 Å, with a dipole correction. Its k-mesh is 2×2 shifted for structures and 3×3 for energies, which are extrapolated from a Gaussian smearing of 0.2 eV. Each energy had a search for lower electronic states. rev-vdW-DF2's also tested for a magnet, and the other methods have spin only where it found one. In a bond or a structure the slab's atoms are marked (s) and the layer's (l), and z is from the slab's highest atom under the layer alone. Atoms count as bonded within 1.22 times the sum of their covalent radii plus 0.1 Å, and hollows of different stacking aren't told apart. Wavenumbers are with the slab held still, so by the reduced mass the stretch of a bond to one of its atoms is too low, by up to about half where that atom is much the lighter. The layer is held still too, so the stretch of a heavy atom's bond to one of its light atoms can be several times too low. The layer serves as the surface. Its atoms stay near their places in the lowest arrangement found in which all touch the slab, and none of the slab's moves by over about 1.8 Å. Each energy is taken against that layer alone. Whatever the equation names is added to the whole layer. Whether such a layer would form, or last at a process's temperature, isn't tested here. Each reactant and product is at its lowest found, in a cell of its own with the whole layer.", "the_layer_alone_in_rev-vdW-DF2": {"copies_by_their_bonds": {"Si to 1 Si": 10, "Si to 1 Mo and 2 Si": 5, "Si to 1 Mo and 3 Si": 2, "no bond to the slab": 2, "Si to 1 Mo and 1 Si": 1, "Si to 1 Mo and 4 Si": 1}, "contacts_of_bonding_length_between_copies": {"Si–Si": 33}, "it_rebuilds_the_face": "It moves atoms of the slab by up to about 1.6 Å."}, "search": "The learned potential PET-MAD began 18 scans and 40 guesses with the bonds half made, and refined the lowest. DFT tried 3 of its lowest paths, and a lower one may exist. Moves between sites are taken to be faster than the step.", "known_errors": ["Against 15 barriers of small molecules on Ru, Rh, Ir and NiAl, derived from measurements (three are those of functionals that match molecular beams, one of them RPBE), the mean absolute error was 0.41 eV (46% of the mean size) in rev-vdW-DF2, 0.50 (55%) in r²SCAN+rVV10, 0.35 (39%) in optB88-vdW and 0.16 (18%) in RPBE. On average rev-vdW-DF2 put the 7 from the gas 0.56 eV (77%) too low, the 5 splittings on the surface 0.29 eV (31%) too low and the 3 recombinations 0.28 eV (22%) too high. In rev-vdW-DF2, 29 differences between them of over 0.2 eV (0.87 on average) were 58% off, and 86% had the right sign. So rev-vdW-DF2 missed our pass mark (0.2 eV and 25%, with differences under 50% off and 85% right in sign). RPBE met it. Trends between faces are barely tested. No measured case had a halogen, a precursor or a large ligand, or was on Mo or a silicide.", "In all 26 whole reactions that were checked against tabulated enthalpies (of metal halides, carbonyls and RuO₄), all four methods put the way from the gaseous precursor to the film too far uphill, by a mean 1.6 to 1.9 eV a molecule (47% to 57% of the mean size). Their spread doesn't show this error, and how it's shared among the steps is unknown.", "That check is of clean faces. Among spectators only two values were checked, water's binding among O on Ru and CO's barrier to burning among O on Rh (with 0.44 of a layer, against the measured 0.5), and the mean absolute error was 0.18 eV (20% of the mean size) in rev-vdW-DF2, 0.33 (37%) in r²SCAN+rVV10, 0.18 (21%) in optB88-vdW and 0.27 (30%) in RPBE. These are too few for a pass.", "A lower arrangement may exist. A fragment that is no step's reactant has seldom had such a start.", "Of 161 random states and tops on covered faces, a search twice as long from another seed found one lower by over 0.1 eV for 29 (18%), by 1.12 eV at most, and only a higher one for 25. It found one for 1 of the 2 that had none.", "In 14 random cases with no spin in the narrower cells, VASP's r²SCAN+rVV10 gave the saddles' heights over their two ends within 0.008 eV of this program's on average (1.0% of their mean size), and 0.04 eV at worst."], "outcome": "The top is a saddle that was converged on DFT's forces, with a negative curvature along its mode. DFT relaxations from its two sides gave the structures before and after it. Those could stop at 0.05 eV/Å, so either may be a shelf and no true minimum.", "top_above_the_reactants_eV": {"covered": {"rev-vdW-DF2": 0.47, "r²SCAN+rVV10": 0.64, "optB88-vdW": 0.54, "RPBE": 0.68, "range": "0.21 eV, 36% of their mean size (0.17 eV without RPBE)"}, "clean": {"rev-vdW-DF2": 0.28, "r²SCAN+rVV10": 0.01, "optB88-vdW": 0.36, "RPBE": 0.4}}, "top_above_the_free_molecule_eV": {"covered": {"rev-vdW-DF2": -2.0, "r²SCAN+rVV10": -2.36, "optB88-vdW": -2.06, "RPBE": -0.41, "range": "1.95 eV, 114% of their mean size (0.36 eV without RPBE)", "signs": "agree"}, "clean": {"rev-vdW-DF2": -2.76, "r²SCAN+rVV10": -3.32, "optB88-vdW": -2.74, "RPBE": -1.03}}, "rise_of_the_top_from_the_clean_face_eV": {"rev-vdW-DF2": 0.76, "r²SCAN+rVV10": 0.96, "optB88-vdW": 0.68, "RPBE": 0.62, "range": "0.34 eV, 45% of their mean size (0.28 eV without RPBE)", "signs": "agree"}, "rates": {"about": "By transition-state theory, at kT/h over the highest in free energy of the top and the two sides, with no tunnelling, diffusion or count of equivalent paths. Where two fragments meet, a constant is per site, and is to be multiplied by both coverages. The adsorbate's atoms vibrate harmonically on a rigid slab, with imaginary modes and those under 50 cm⁻¹ raised to that, which understates the entropy of what is loosely bound. They leave out the layer's own vibrations and the entropy of its arrangements. The products apart have no energy here, so no rise to them is counted.", "°C": [200, 300, 400], "forward": {"rev-vdW-DF2_zero_point_change_to_the_top_eV": -0.02, "rev-vdW-DF2_prefactor_over_the_top_at_300_°C_per_s": "2.4e+12", "log10_rate_constant_per_s": {"rev-vdW-DF2": [7.6, 8.4, 9.0], "r²SCAN+rVV10": [5.8, 7.0, 7.8], "optB88-vdW": [6.9, 7.9, 8.6], "RPBE": [5.4, 6.6, 7.5], "range": [2.2, 1.8, 1.5], "range_without_RPBE": [1.8, 1.4, 1.2]}}, "from_the_gas": {"about": "Of an ideal gas that is trapped at every collision, and then either leaves or takes this step, on 15 sites a nm².", "collisions_per_site_and_s_at_10_Pa": [4800.0, 4300.0, 4000.0], "log10_chance_per_collision": {"rev-vdW-DF2": [0.0, 0.0, 0.0], "r²SCAN+rVV10": [0.0, 0.0, 0.0], "optB88-vdW": [0.0, 0.0, 0.0], "RPBE": [-1.3, -1.9, -2.2], "range": [1.3, 1.9, 2.2], "range_without_RPBE": [0.0, 0.0, 0.0]}}}, "in_rev-vdW-DF2": {"apart": {"MoO2Br2*": "Mo to 1 Si; O to 1 Si", "O*": "O to 2 Si"}, "along_the_path": {"before": {"eV_against_the_top_on_the_structures_mesh": -0.08, "parting_Mo1–O5_Å": 2.25, "bonded": "Mo to 3 Si; Br to 1 Si; O to 2 Si"}, "top": {"eV_against_the_top_on_the_structures_mesh": 0.0, "parting_Mo1–O5_Å": 2.68, "bonded": "Mo to 3 Si; Br to 1 Si; O to 2 Si"}, "after": {"eV_against_the_top_on_the_structures_mesh": -0.2, "parting_Mo1–O5_Å": 3.79, "bonded": "Mo to 3 Si; O to 2 Si"}}, "at_the_top": {"bonds_to_the_slab_Å": {"Mo1–Si(l)": [2.6, 2.6, 2.79], "Br3–Si(l)": [2.84], "O5–Si(l)": [1.73, 1.78]}, "own_bonds_Å": {"Mo1–Br2": 2.48, "Mo1–Br3": 2.55, "Mo1–O4": 1.72}, "bader_charge_e": -1.8, "bader_charges_e": {"Mo1": 1.46, "Br2": -0.45, "Br3": -0.43, "O4": -0.8, "O5": -1.58}, "work_function_eV": {"the_layer_alone": 4.61, "with_it": 5.02}, "wavenumbers_cm-1": "34i 36 44 49 73 100 141 148 194 206 231 274 458 532 853", "structure_Å": "Mo1 0.00 0.00 3.25; Br2 1.40 -1.41 4.73; Br3 0.56 2.11 4.56; O4 -1.71 -0.03 3.46; O5 -0.42 -2.40 2.13; Si(l) -0.07 2.16 1.79; Si(l) -0.76 0.08 0.76; Si(l) 2.44 0.31 1.95; Si(l) 0.17 -2.77 0.49; Si(l) -2.10 -2.79 1.90"}}, "doubts": ["Some of these results are doubtful; see the notes after them."], "notes_on_the_results": {"doubts": ["MoO2Br2* moves distant atoms of the slab or the layer by up to 1.16 Å, so its energy may include a change of the face itself.", "In rev-vdW-DF2 3 of 5 starts of MoO2Br2* on the clean face didn't stay as they were. The lowest of those became MoO2* + 2 Br*, 1.08 eV below the given state, which may be short-lived.", "O* moves distant atoms of the slab or the layer by up to 0.81 Å, so its energy may include a change of the face itself.", "The top moves distant atoms of the slab or the layer by up to 0.57 Å, so its energy may include a change of the face itself."]}, "run_times": ["a search for a fragment's layers with the learned potential PET-MAD (113 atoms): 2,237 s on 16 vCPUs (AMD EPYC).", "anneals by molecular dynamics, and relaxations with a learned potential, and not DFT (105 atoms): 147 s on one shared H100.", "relaxations with a learned potential, and not DFT (105 atoms): 1 s on one shared H100.", "rev-vdW-DF2 relaxation of a slab in our DFT code, 5 runs (105 atoms): 75 to 155 s each on 16 vCPUs (AMD EPYC).", "rev-vdW-DF2 single point on a slab in our DFT code, with a search for lower electronic states, 6 runs (105 to 110 atoms): 18 to 489 s each on 16 vCPUs (AMD EPYC, Intel Xeon).", "a search for a fragment's poses with the learned potential PET-MAD (110 atoms): 2,247 s on 16 vCPUs (Intel Xeon).", "a search for a step's saddles with the learned potential PET-MAD (110 atoms): 1,770 s on 16 vCPUs (AMD EPYC).", "rev-vdW-DF2 search for a saddle and its ends in our DFT code, with the learned potential PET-MAD choosing the steps (110 atoms): 1,172 s on 16 vCPUs (AMD EPYC).", "r²SCAN+rVV10 single point on a slab in our DFT code, with a search for lower electronic states, 3 runs (105 to 110 atoms): 133 to 304 s each on 16 vCPUs (AMD EPYC, Intel Xeon).", "optB88-vdW single point on a slab in our DFT code, with a search for lower electronic states, 3 runs (105 to 110 atoms): 37 to 84 s each on 16 vCPUs (AMD EPYC, Intel Xeon).", "RPBE single point on a slab in our DFT code, with a search for lower electronic states, 3 runs (105 to 110 atoms): 45 to 66 s each on 16 vCPUs (Intel Xeon).", "rev-vdW-DF2 force constants of an adsorbate by finite differences in our DFT code (110 atoms): 1,160 s on 16 vCPUs (Intel Xeon)."]}